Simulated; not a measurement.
{"formula": "LiAg3Pd3O8", "space_group": "C2/m", "property": "refractive index and optical absorption", "method": {"name": "r²SCAN by independent particles, moved to HSE06's gap, without excitons, local fields, phonons or spin–orbit coupling", "program": "dft", "known_error": "In our tests on 54 crystals with direct gaps over 1.2 eV, it missed the refractive index measured below the gap by 3% on average, while Abbe numbers were about a quarter too high, and absorption near the edge was often only half the measured."}, "notes": ["The onsets share the error of HSE06's gap. We have no test on such crystals, and in our tests on nine compounds of Pd, Pt or Ir without moments, none an oxide, fluoride or chloride, HSE06 missed the measured gap by 0.3 eV on average, either way.", "Coordinates of k are in the reciprocal axes of the conventional cell.", "The remaining notes are on the crystal's structure and ground state.", "r²SCAN puts Cu's and Ag's filled d levels too high, so such a compound's gap is typically 0.8 to 1.5 eV too narrow, and can close."], "caution": "Some of these results are doubtful; see the notes after them.", "structure": {"cell": {"a": 10.487, "b": 6.02, "c": 6.941, "beta": 116.85}, "sites": [["Li", "2a", 0, 0, 0], ["Ag", "2d", 0, 0.5, 0.5], ["Ag", "4f", 0.25, 0.25, 0.5], ["Pd", "2b", 0, 0.5, 0], ["Pd", "4e", 0.25, 0.25, 0], ["O", "4i", 0.1242, 0, 0.8291], ["O", "4i", 0.3827, 0, 0.1626], ["O", "8j", 0.1354, 0.2554, 0.1665]], "relaxed_in": "r²SCAN", "starting_structure": "a calculated one from the Alexandria database"}, "values": {"refractive_index_at_long_wavelengths": 2.84, "electronic_permittivity": 8.05, "refractive_index_at_589_nm": 3.21, "refractive_index_at_589_nm_by_polarisation": {"at 37° from c": 3.13, "along b": 3.22, "at 10° from a": 3.28}, "birefringence_at_long_wavelengths": 0.122, "birefringence_at_589_nm": 0.151, "abbe_number": null, "onset_of_direct_absorption_at_1_per_μm_eV": 1.42, "onset_above_band_gap_eV": 0.21, "onset_of_direct_absorption_at_10_per_μm_eV": 2.52, "direct_absorption_at_589_nm_per_μm": 5.3, "efficiency_of_an_ideal_solar_cell_0.5_μm_thick_by_direct_absorption_percent": 26.0}, "ground_state": {"method": "r²SCAN", "program": "dft", "energy_above_hull_meV_per_atom": 53, "magnetic_order": "none"}, "notes_on_the_results": {"notes": ["Every transition is moved up by 1.25 eV, which makes the least direct gap 1.42 eV, as in HSE06. The band gap in HSE06 is 1.21 eV, and without phonons nothing is absorbed between the two.", "The transition across r²SCAN's least direct gap, at a point near k = (0.75, 0, −0.27), is weak: its Kane energy 2|p|²/m is 0.02 eV, as a mean over polarisations. No transition at that point up to 3.0 eV higher has a mean Kane energy of 1 eV.", "Some polarisation reaches 1 per μm at 1.42 eV, and at 1.54 eV all of them do, a spread of 0.13 eV. The first polarisation lies at 37° from a and the last along b, 90° apart.", "Up to 8 eV, the mean ε₂, smoothed by 0.1 eV, has a peak of 9.9 at 4.4 eV.", "Light of 589 nm lies above the direct gap, so the index there is the real part of a complex one, which we haven't tested and which can change fast with the wavelength. The mean index rises by 0.4386 from 656 to 486 nm, for an Abbe number of 5.0, which doesn't count, since the crystal absorbs at or near those wavelengths.", "Sunlight (AM1.5G) offers 39.5 mA/cm² above the band gap of 1.21 eV, of which a film 500 nm thick on a mirror, with no reflection at its front, absorbs 31.1 by direct transitions. With only the radiative loss of a perfect absorber with that gap, a film's efficiency would be 26.0%. That is as uncertain as the absorption near the edge.", "The shift exceeds the gap that it corrects, so the strength of the absorption near the edge is uncertain."]}, "run_times": {"this_property": ["HSE06 single point with band energies (15 atoms, 72 k-points, bands at 6 k-points): 31 s on 16 vCPUs (Intel Xeon).", "r²SCAN single point with independent-particle optics (15 atoms, 180 k-points, 140 bands, k·p interpolation between the k-points): 2.0 min on 4 vCPUs (Intel Xeon).", "r²SCAN single point with independent-particle optics (15 atoms, 180 k-points, 1 k-point for the optics, 33 empty bands): 51 s on 4 vCPUs (Intel Xeon).", "Together these used 20 vCPU-minutes."]}}